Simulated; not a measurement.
{"formula": "Ca3RhAg2", "space_group": "Cmmm", "property": "relaxed structure and formation energy", "method": {"name": "r²SCAN", "program": "dft", "known_error": "On alloys and other crystals with few anions or none in our tests, it missed measured formation enthalpies by 0.05 eV per atom and volumes by 1.5% on average. Its competing phases and elements may have used any of our builds. Put on one zero, their energies agreed within 0.13 meV per atom in nine of ten, but about one magnetic run in fifty ended in another state."}, "notes": ["A learned potential took the relaxation's first steps, and DFT finished it. No distortion of lower symmetry was looked for, except any that an order of spins or orbitals brings, so the crystal may be unstable against one.", "The hull is built from a list of measured and predicted phases of these elements, in the same method. Most of those were relaxed by a learned potential and then loosely by DFT, which in a few left the potential's cell as it was.", "In our tests the cohesive energies of 22 transition metals missed by 0.4 eV per atom on average, and a compound carries its elements' errors in proportion.", "The states at the Fermi level are averaged over about 0.1 eV.", "A label such as Ca1 counts that element's sites, in the structure's order.", "The formation energy is relative to fcc Ca, fcc Rh and fcc Ag.", "Our list of phases has no other structure of this formula, so none was compared."], "values": {"formation_energy_eV_per_atom": -0.305, "energy_above_hull_meV_per_atom": 34, "cohesive_energy_eV_per_atom": 3.21, "band_gap_eV": 0.0, "states_at_fermi_level_per_eV_per_atom": 0.41, "unenhanced_sommerfeld_coefficient_mJ_per_K2_per_mol_of_atoms": 0.97, "density_g_per_cm3": 5.25, "volume_Å3_per_atom": 23.12, "magnetic_order": "none", "dimensions_of_bonding": 3, "is_polar": false, "nearest_neighbours_Å": {"Ca–Rh": 2.99, "Ca–Ag": 3.05}, "neighbours": {"Ca1": "2 Rh at 2.99 Å, 6 Ag (2 at 3.05, 2 at 3.14 and 2 at 3.18 Å) and 5 Ca (1 at 3.42 and 4 at 3.63 Å)", "Ca2": "3 Rh (1 at 2.99 and 2 at 3.03 Å), 5 Ag at 3.10 to 3.28 Å and 5 Ca (1 at 3.33, 2 at 3.43 and 2 at 3.63 Å)", "Rh": "8 Ca (4 at 2.99 and 4 at 3.03 Å), 4 Ag (2 at 3.52 and 2 at 3.64 Å) and 2 Rh at 3.65 Å", "Ag1": "8 Ca (4 at 3.05 and 4 at 3.10 Å), 4 Rh at 3.52 Å and 2 Ag at 3.64 Å", "Ag2": "8 Ca (4 at 3.18 and 4 at 3.28 Å) and 6 Ag (4 at 3.53 and 2 at 3.64 Å)", "Ag3": "8 Ca (2 at 3.14, 2 at 3.16 and 4 at 3.21 Å), 4 Ag (2 at 3.53 and 2 at 3.62 Å) and 2 Rh at 3.64 Å"}, "lowest_mixture_of_other_formulas": [{"formula": "CaAg", "space_group": "Pnma", "share_of_atoms": 0.611, "formation_energy_eV_per_atom": -0.308, "structure_is_by_analogy": true}, {"formula": "Ca5Rh2Ag", "space_group": "I4/mcm", "share_of_atoms": 0.222, "formation_energy_eV_per_atom": -0.346, "structure_is_by_analogy": true}, {"formula": "CaRh2", "space_group": "P6_3/mmc", "share_of_atoms": 0.167, "formation_energy_eV_per_atom": -0.448, "structure_is_by_analogy": true}], "energy_above_that_mixture_meV_per_atom": 34}, "structure": {"cell": {"a": 5.045, "b": 15.091, "c": 7.287}, "sites": [["Ca", "4k", 0, 0, 0.2349], ["Ca", "8n", 0, 0.327, 0.2284], ["Rh", "4i", 0, 0.1625, 0], ["Ag", "2b", 0.5, 0, 0], ["Ag", "2c", 0.5, 0, 0.5], ["Ag", "4j", 0, 0.1638, 0.5]], "relaxed_in": "r²SCAN", "before_relaxation": {"source": "a calculated one from the Alexandria database", "space_group": "Cmmm", "cell": {"a": 5.077, "b": 15.212, "c": 7.344}, "sites": [["Ca", "4k", 0, 0, 0.2353], ["Ca", "8n", 0, 0.327, 0.2283], ["Rh", "4i", 0, 0.1623, 0], ["Ag", "2b", 0.5, 0, 0], ["Ag", "2c", 0.5, 0, 0.5], ["Ag", "4j", 0, 0.1644, 0.5]]}}, "notes_on_the_results": {"notes": ["The CaAg in the mixture lies 2 meV per atom below a measured form, which is in space group Cmcm (COD 1509163).", "No lower state came from starting with parallel or opposed spins."]}, "run_times": {"relaxation_and_ground_state": ["The learned potential PET-MAD, first guess at the structure, which DFT may not use (12 atoms): 8 s on 4 vCPUs (AMD EPYC).", "r²SCAN single point, 7 runs (12 atoms): from 14 s (144 k-points, light settings) to 40 s (144 k-points, spin-polarised, light settings) on 4 vCPUs (AMD EPYC), summing to 2.8 min.", "r²SCAN single point, 5 runs: from 13 s (12 atoms, 320 k-points) to 33 s (24 atoms, 72 k-points, spin-polarised, light settings) on 16 vCPUs (AMD EPYC), summing to 1.9 min.", "r²SCAN relaxation (12 atoms, 144 k-points, 4 steps): 12 s on 16 vCPUs (AMD EPYC).", "r²SCAN single point with band energies (12 atoms, 160 k-points, bands at 152 k-points): 25 s on 16 vCPUs (AMD EPYC).", "Together these used 52 vCPU-minutes."]}}